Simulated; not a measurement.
{"material": "amorphous Ti₀.₈Be₀.₂O₁.₈ on 4H-SiC", "family": "amorphous insulators on GaN and silicon carbide", "design": {"channel": "4H-SiC", "host": "Ti", "guest": "Be", "share": 0.2, "nitrogen": 0}, "what": "one periodic stack of amorphous Ti₀.₈Be₀.₂O₁.₈ and 4H-SiC(0001), with two interfaces", "formula": "Be7Ti28C120H24O75Si120", "method": "Quenched from the melt with the learned potential PET-MAD, and partly relaxed in r²SCAN with the channel's inner planes held. The barriers use this stack's line-up, HSE06 edges for the channel, and dielectric-dependent PBE0 edges for the vibrating glass. The channel is two mirrored halves, whose backs are capped with hydrogen and face each other across a gap.", "check_against_measurements": {"summary": "Barriers for holes were compared with 18 photoemission values from three groups, mostly of simple oxides on GaN. A change of insulator within one group's values was 0.63 eV off, against 1.03 eV for predicting no change, but among the metal oxides alone it was hardly better than predicting no change. Barriers for electrons failed the same check (1.6 eV off, no better than no change), and oxynitrides, the interface's own dipole and the other properties are unchecked.", "properties": {"barrier for holes": {"bar": "missed, with an error in a change of 0.63 eV, where 0.5 was allowed and predicting no change gives 1.03", "least_change_taken_as_resolved": "0.65 eV"}}, "failed": {"barrier for electrons": "an error in a change of 1.63 eV, against a bar of 0.50 and 1.60 for predicting no change"}}, "known_limit": "Against 12 measured cases on GaN and SiC, ten of this method's conduction edges were within about 0.8 eV, as often high as low. MgO's was about 3 eV too low, and that of an oxide of Al and Ti 1.5 eV too high. So a change in the barrier for electrons between insulators was no better than predicting none.", "caveats": ["By our own rule, a cell is partly crystallised if its cations' strongest Bragg peak is over half a perfect crystal's. Glassy ones have 0.15 to 0.4 of it, and some lie between.", "The hybrid's gaps of these glasses can miss those of real films by about 2 eV either way. Silica's is 9.9 eV against a measured 8.9 (Afanas'ev and Stesmans, 2000), and MgO's barriers on GaN are 2.3 eV for holes and 0.1 for electrons, against a measured 1.2 and 2.8 (Supardan and colleagues, 2019)."], "quench_ps": 13.8, "partly_crystallised": false, "strongest_bragg_peak_of_the_cations": 0.224, "barriers_ev": {"electrons": -0.674, "holes": 2.329}, "r2scan_gap_at_one_k_point_ev": 1.36, "largest_force_left_ev_angstrom": 0.076, "structure_from_learned_potential": {"lattice_angstrom": [[9.228, 5.328, 0.0], [-9.228, 5.328, 0.0], [0.0, 0.0, 43.08]], "sites_fractional": [["Si", 0.9975, 0.4961, 0.6365], ["Si", 0.17, 0.8387, 0.6353], ["Si", 0.0028, 0.0051, 0.6361], ["Si", 0.1635, 0.3304, 0.637], ["Si", 0.3378, 0.6665, 0.6369], ["Si", 0.3344, 0.168, 0.6351], ["Si", 0.5045, 0.5046, 0.6371], ["Si", 0.6673, 0.8378, 0.6369], ["Si", 0.4948, 0.0016, 0.6374], ["Si", 0.6636, 0.3367, 0.6376], ["Si", 0.8426, 0.6692, 0.6372], ["Si", 0.8304, 0.1664, 0.6339], ["C", 0.1672, 0.6663, 0.6235], ["C", 0.3339, 0.0024, 0.6201], ["C", 0.1683, 0.169, 0.6212], ["C", 0.3337, 0.4983, 0.6226], ["C", 0.5003, 0.8362, 0.6221], ["C", 0.5002, 0.3371, 0.6217], ["C", 0.6721, 0.6712, 0.6232], ["C", 0.8332, 0.0004, 0.6213], ["C", 0.663, 0.1685, 0.6225], ["C", 0.8331, 0.4992, 0.6219], ["C", 0.0023, 0.8373, 0.6217], ["C", 0.9998, 0.3333, 0.6209], ["Si", 0.1668, 0.6664, 0.5784], ["Si", 0.3335, 0.0003, 0.5772], ["Si", 0.167, 0.1672, 0.5776], ["Si", 0.3333, 0.4993, 0.5783], ["Si", 0.4999, 0.834, 0.5781], ["Si", 0.5001, 0.3342, 0.5779], ["Si", 0.6678, 0.6676, 0.5785], ["Si", 0.8331, 0.9995, 0.5776], ["Si", 0.6654, 0.1671, 0.5781], ["Si", 0.833, 0.4995, 0.578], ["Si", 0.0002, 0.8341, 0.5778], ["Si", 0.0002, 0.3336, 0.5775], ["C", 0.1667, 0.5, 0.5632], ["C", 0.3333, 0.8333, 0.5632], ["C", 0.1667, 1.0, 0.5632], ["C", 0.3333, 0.3333, 0.5632], ["C", 0.5, 0.6667, 0.5632], ["C", 0.5, 0.1667, 0.5632], ["C", 0.6667, 0.5, 0.5632], ["C", 0.8333, 0.8333, 0.5632], ["C", 0.6667, 1.0, 0.5632], ["C", 0.8333, 0.3333, 0.5632], ["C", 0.0, 0.6667, 0.5632], ["C", 0.0, 0.1667, 0.5632], ["Si", 0.1667, 0.5, 0.5192], ["Si", 0.3333, 0.8333, 0.5192], ["Si", 0.1667, 1.0, 0.5192], ["Si", 0.3333, 0.3333, 0.5192], ["Si", 0.5, 0.6667, 0.5192], ["Si", 0.5, 0.1667, 0.5192], ["Si", 0.6667, 0.5, 0.5192], ["Si", 0.8333, 0.8333, 0.5192], ["Si", 0.6667, 1.0, 0.5192], ["Si", 0.8333, 0.3333, 0.5192], ["Si", 0.0, 0.6667, 0.5192], ["Si", 0.0, 0.1667, 0.5192], ["C", 0.1667, 0.6667, 0.5046], ["C", 0.3333, 0.0, 0.5046], ["C", 0.1667, 0.1667, 0.5046], ["C", 0.3333, 0.5, 0.5046], ["C", 0.5, 0.8333, 0.5046], ["C", 0.5, 0.3333, 0.5046], ["C", 0.6667, 0.6667, 0.5046], ["C", 0.8333, 0.0, 0.5046], ["C", 0.6667, 0.1667, 0.5046], ["C", 0.8333, 0.5, 0.5046], ["C", 0.0, 0.8333, 0.5046], ["C", 0.0, 0.3333, 0.5046], ["Si", 0.1667, 0.6667, 0.4608], ["Si", 0.3333, 0.0, 0.4608], ["Si", 0.1667, 0.1667, 0.4608], ["Si", 0.3333, 0.5, 0.4608], ["Si", 0.5, 0.8333, 0.4608], ["Si", 0.5, 0.3333, 0.4608], ["Si", 0.6667, 0.6667, 0.4608], ["Si", 0.8333, 0.0, 0.4608], ["Si", 0.6667, 0.1667, 0.4608], ["Si", 0.8333, 0.5, 0.4608], ["Si", 0.0, 0.8333, 0.4608], ["Si", 0.0, 0.3333, 0.4608], ["C", 1.0, 0.5, 0.4463], ["C", 0.1667, 0.8333, 0.4463], ["C", 0.0, 0.0, 0.4463], ["C", 0.1667, 0.3333, 0.4463], ["C", 0.3333, 0.6667, 0.4463], ["C", 0.3333, 0.1667, 0.4463], ["C", 0.5, 0.5, 0.4463], ["C", 0.6667, 0.8333, 0.4463], ["C", 0.5, 1.0, 0.4463], ["C", 0.6667, 0.3333, 0.4463], ["C", 0.8333, 0.6667, 0.4463], ["C", 0.8333, 0.1667, 0.4463], ["Si", 1.0, 0.5, 0.4023], ["Si", 0.1667, 0.8333, 0.4023], ["Si", 0.0, 0.0, 0.4023], ["Si", 0.1667, 0.3333, 0.4023], ["Si", 0.3333, 0.6667, 0.4023], ["Si", 0.3333, 0.1667, 0.4023], ["Si", 0.5, 0.5, 0.4023], ["Si", 0.6667, 0.8333, 0.4023], ["Si", 0.5, 1.0, 0.4023], ["Si", 0.6667, 0.3333, 0.4023], ["Si", 0.8333, 0.6667, 0.4023], ["Si", 0.8333, 0.1667, 0.4023], ["C", 0.1667, 0.6667, 0.3877], ["C", 0.3333, 0.0, 0.3877], ["C", 0.1667, 0.1667, 0.3877], ["C", 0.3333, 0.5, 0.3877], ["C", 0.5, 0.8333, 0.3877], ["C", 0.5, 0.3333, 0.3877], ["C", 0.6667, 0.6667, 0.3877], ["C", 0.8333, 0.0, 0.3877], ["C", 0.6667, 0.1667, 0.3877], ["C", 0.8333, 0.5, 0.3877], ["C", 0.0, 0.8333, 0.3877], ["C", 0.0, 0.3333, 0.3877], ["H", 0.1667, 0.6667, 0.3629], ["H", 0.3333, 0.0, 0.3629], ["H", 0.1667, 0.1667, 0.3629], ["H", 0.3333, 0.5, 0.3629], ["H", 0.5, 0.8333, 0.3629], ["H", 0.5, 0.3333, 0.3629], ["H", 0.6667, 0.6667, 0.3629], ["H", 0.8333, 0.0, 0.3629], ["H", 0.6667, 0.1667, 0.3629], ["H", 0.8333, 0.5, 0.3629], ["H", 0.0, 0.8333, 0.3629], ["H", 0.0, 0.3333, 0.3629], ["Si", 0.9962, 0.5013, 0.9975], ["Si", 0.1667, 0.8354, 0.9996], ["Si", 0.0036, 0.0032, 0.9999], ["Si", 0.1706, 0.3409, 0.9992], ["Si", 0.3394, 0.673, 1.0], ["Si", 0.3406, 0.1681, 0.9984], ["Si", 0.4984, 0.5031, 0.9981], ["Si", 0.6706, 0.8428, 0.9996], ["Si", 0.5047, 0.004, 0.9998], ["Si", 0.6693, 0.3382, 0.9996], ["Si", 0.8363, 0.6684, 0.0008], ["Si", 0.8415, 0.1722, 0.9998], ["C", 0.1675, 0.6678, 0.0128], ["C", 0.3358, 0.0011, 0.0142], ["C", 0.1718, 0.1712, 0.0126], ["C", 0.3347, 0.5045, 0.0149], ["C", 0.503, 0.8384, 0.0153], ["C", 0.5017, 0.3369, 0.0138], ["C", 0.6681, 0.6711, 0.0129], ["C", 0.8385, 0.0045, 0.0148], ["C", 0.6712, 0.1708, 0.0138], ["C", 0.8338, 0.5021, 0.0154], ["C", 0.0013, 0.8365, 0.0152], ["C", 0.0038, 0.3389, 0.0141], ["Si", 0.1665, 0.6664, 0.0575], ["Si", 0.3338, 0.0001, 0.0581], ["Si", 0.1679, 0.1676, 0.0576], ["Si", 0.3334, 0.5006, 0.0582], ["Si", 0.5003, 0.8341, 0.0585], ["Si", 0.5002, 0.3341, 0.0578], ["Si", 0.6665, 0.6672, 0.0576], ["Si", 0.8342, 0.0006, 0.0584], ["Si", 0.6676, 0.1674, 0.058], ["Si", 0.8334, 0.5001, 0.0585], ["Si", 0.0001, 0.8338, 0.0585], ["Si", 0.0007, 0.3348, 0.0579], ["C", 0.1667, 0.5, 0.0729], ["C", 0.3333, 0.8333, 0.0729], ["C", 0.1667, 1.0, 0.0729], ["C", 0.3333, 0.3333, 0.0729], ["C", 0.5, 0.6667, 0.0729], ["C", 0.5, 0.1667, 0.0729], ["C", 0.6667, 0.5, 0.0729], ["C", 0.8333, 0.8333, 0.0729], ["C", 0.6667, 1.0, 0.0729], ["C", 0.8333, 0.3333, 0.0729], ["C", 0.0, 0.6667, 0.0729], ["C", 0.0, 0.1667, 0.0729], ["Si", 0.1667, 0.5, 0.1169], ["Si", 0.3333, 0.8333, 0.1169], ["Si", 0.1667, 1.0, 0.1169], ["Si", 0.3333, 0.3333, 0.1169], ["Si", 0.5, 0.6667, 0.1169], ["Si", 0.5, 0.1667, 0.1169], ["Si", 0.6667, 0.5, 0.1169], ["Si", 0.8333, 0.8333, 0.1169], ["Si", 0.6667, 1.0, 0.1169], ["Si", 0.8333, 0.3333, 0.1169], ["Si", 0.0, 0.6667, 0.1169], ["Si", 0.0, 0.1667, 0.1169], ["C", 0.1667, 0.6667, 0.1315], ["C", 0.3333, 0.0, 0.1315], ["C", 0.1667, 0.1667, 0.1315], ["C", 0.3333, 0.5, 0.1315], ["C", 0.5, 0.8333, 0.1315], ["C", 0.5, 0.3333, 0.1315], ["C", 0.6667, 0.6667, 0.1315], ["C", 0.8333, 0.0, 0.1315], ["C", 0.6667, 0.1667, 0.1315], ["C", 0.8333, 0.5, 0.1315], ["C", 0.0, 0.8333, 0.1315], ["C", 0.0, 0.3333, 0.1315], ["Si", 0.1667, 0.6667, 0.1753], ["Si", 0.3333, 0.0, 0.1753], ["Si", 0.1667, 0.1667, 0.1753], ["Si", 0.3333, 0.5, 0.1753], ["Si", 0.5, 0.8333, 0.1753], ["Si", 0.5, 0.3333, 0.1753], ["Si", 0.6667, 0.6667, 0.1753], ["Si", 0.8333, 0.0, 0.1753], ["Si", 0.6667, 0.1667, 0.1753], ["Si", 0.8333, 0.5, 0.1753], ["Si", 0.0, 0.8333, 0.1753], ["Si", 0.0, 0.3333, 0.1753], ["C", 1.0, 0.5, 0.1898], ["C", 0.1667, 0.8333, 0.1898], ["C", 0.0, 0.0, 0.1898], ["C", 0.1667, 0.3333, 0.1898], ["C", 0.3333, 0.6667, 0.1898], ["C", 0.3333, 0.1667, 0.1898], ["C", 0.5, 0.5, 0.1898], ["C", 0.6667, 0.8333, 0.1898], ["C", 0.5, 1.0, 0.1898], ["C", 0.6667, 0.3333, 0.1898], ["C", 0.8333, 0.6667, 0.1898], ["C", 0.8333, 0.1667, 0.1898], ["Si", 1.0, 0.5, 0.2338], ["Si", 0.1667, 0.8333, 0.2338], ["Si", 0.0, 0.0, 0.2338], ["Si", 0.1667, 0.3333, 0.2338], ["Si", 0.3333, 0.6667, 0.2338], ["Si", 0.3333, 0.1667, 0.2338], ["Si", 0.5, 0.5, 0.2338], ["Si", 0.6667, 0.8333, 0.2338], ["Si", 0.5, 1.0, 0.2338], ["Si", 0.6667, 0.3333, 0.2338], ["Si", 0.8333, 0.6667, 0.2338], ["Si", 0.8333, 0.1667, 0.2338], ["C", 0.1667, 0.6667, 0.2484], ["C", 0.3333, 0.0, 0.2484], ["C", 0.1667, 0.1667, 0.2484], ["C", 0.3333, 0.5, 0.2484], ["C", 0.5, 0.8333, 0.2484], ["C", 0.5, 0.3333, 0.2484], ["C", 0.6667, 0.6667, 0.2484], ["C", 0.8333, 0.0, 0.2484], ["C", 0.6667, 0.1667, 0.2484], ["C", 0.8333, 0.5, 0.2484], ["C", 0.0, 0.8333, 0.2484], ["C", 0.0, 0.3333, 0.2484], ["H", 0.1667, 0.6667, 0.2733], ["H", 0.3333, 0.0, 0.2733], ["H", 0.1667, 0.1667, 0.2733], ["H", 0.3333, 0.5, 0.2733], ["H", 0.5, 0.8333, 0.2733], ["H", 0.5, 0.3333, 0.2733], ["H", 0.6667, 0.6667, 0.2733], ["H", 0.8333, 0.0, 0.2733], ["H", 0.6667, 0.1667, 0.2733], ["H", 0.8333, 0.5, 0.2733], ["H", 0.0, 0.8333, 0.2733], ["H", 0.0, 0.3333, 0.2733], ["O", 0.2295, 0.6453, 0.8373], ["O", 0.8576, 0.7618, 0.909], ["Ti", 0.8639, 0.371, 0.8912], ["Ti", 0.2411, 0.4975, 0.8174], ["O", 0.4811, 0.299, 0.7383], ["Ti", 0.2196, 0.5836, 0.8823], ["O", 0.5755, 0.1773, 0.7946], ["Ti", 0.7951, 0.7162, 0.8149], ["O", 0.0347, 0.5723, 0.883], ["O", 0.623, 0.7109, 0.832], ["O", 0.3459, 0.2412, 0.7887], ["Ti", 0.5985, 0.4356, 0.7076], ["O", 0.1982, 0.0647, 0.7233], ["O", 0.8337, 0.1694, 0.6718], ["O", 0.1103, 0.0936, 0.8357], ["O", 0.9644, 0.4929, 0.9606], ["O", 0.1338, 0.3139, 0.6748], ["O", 0.7726, 0.523, 0.7256], ["O", 0.7941, 0.3544, 0.8524], ["Ti", 0.5081, 0.8962, 0.7504], ["O", 0.9048, 0.9886, 0.7278], ["O", 0.5684, 0.8921, 0.9138], ["O", 0.0347, 0.3571, 0.9001], ["O", 0.987, 0.4708, 0.6751], ["O", 0.3288, 0.5193, 0.9117], ["Be", 0.9872, 0.3177, 0.6863], ["O", 0.7199, 0.2026, 0.912], ["Ti", 0.0917, 0.1363, 0.7095], ["Ti", 0.7522, 0.2569, 0.8147], ["Ti", 0.4985, 0.1663, 0.9327], ["O", 0.1813, 0.5061, 0.7759], ["O", 0.4995, 0.3224, 0.9113], ["O", 0.1836, 0.8569, 0.6731], ["Be", 0.2654, 0.9063, 0.888], ["O", 0.4004, 0.2912, 0.8496], ["O", 0.0239, 0.4956, 0.7346], ["O", 0.789, 0.1142, 0.8308], ["Ti", 0.9513, 0.5976, 0.7064], ["Ti", 0.3701, 0.3864, 0.8918], ["O", 0.895, 0.0705, 0.9096], ["O", 0.2019, 0.3128, 0.7415], ["O", 0.148, 0.836, 0.9621], ["Ti", 0.648, 0.9004, 0.828], ["O", 0.3732, 0.7264, 0.7301], ["Ti", 0.2813, 0.1131, 0.8302], ["Be", 0.6383, 0.4594, 0.9006], ["O", 0.9634, 0.1329, 0.7772], ["O", 0.5242, 0.5237, 0.6756], ["Ti", 0.0589, 0.2342, 0.9255], ["O", 0.4727, 0.0039, 0.6751], ["Ti", 0.3756, 0.3896, 0.7595], ["Ti", 0.7395, 0.0461, 0.9297], ["Ti", 0.0205, 0.3394, 0.7567], ["O", 0.6353, 0.9164, 0.7851], ["Ti", 0.976, 0.1347, 0.819], ["Ti", 0.7687, 0.0268, 0.706], ["Ti", 0.5179, 0.4921, 0.8352], ["O", 0.6723, 0.513, 0.8142], ["Ti", 0.1764, 0.671, 0.7552], ["O", 0.4052, 0.0009, 0.738], ["Be", 0.4747, 0.9068, 0.8882], ["O", 0.3671, 0.6827, 0.9617], ["O", 0.6696, 0.0715, 0.7312], ["O", 0.0779, 0.3317, 0.8253], ["O", 0.8181, 0.7594, 0.7724], ["O", 0.7975, 0.4953, 0.9092], ["O", 0.5143, 0.003, 0.9613], ["O", 0.8517, 0.6623, 0.9625], ["O", 0.6633, 0.8694, 0.9623], ["O", 0.3638, 0.1559, 0.9608], ["O", 0.4035, 0.4976, 0.798], ["Be", 0.824, 0.4949, 0.949], ["O", 0.5806, 0.5265, 0.8769], ["O", 0.2017, 0.2262, 0.9049], ["O", 0.2822, 0.9967, 0.795], ["O", 0.6482, 0.3509, 0.6754], ["O", 0.6614, 0.8485, 0.6756], ["O", 0.3641, 0.6601, 0.6741], ["O", 0.5245, 0.9119, 0.8524], ["O", 0.8632, 0.1709, 0.9621], ["O", 0.957, 0.2356, 0.7191], ["O", 0.2612, 0.9421, 0.8505], ["O", 0.0103, 0.0242, 0.6737], ["O", 0.3595, 0.8062, 0.7835], ["Ti", 0.999, 0.8409, 0.9402], ["Ti", 0.3138, 0.0047, 0.6973], ["O", 0.0996, 0.7477, 0.727], ["O", 0.8766, 0.3297, 0.7837], ["O", 0.0928, 0.7065, 0.7896], ["O", 0.8776, 0.6642, 0.674], ["O", 0.8457, 0.9235, 0.815], ["Ti", 0.4258, 0.1398, 0.7687], ["Be", 0.3508, 0.5274, 0.9482], ["Be", 0.5052, 0.8351, 0.9479], ["O", 0.178, 0.3578, 0.9608], ["O", 0.1105, 0.8483, 0.9029], ["O", 0.4744, 0.5033, 0.9612], ["O", 0.308, 0.768, 0.8915], ["O", 0.4998, 0.5404, 0.7309], ["Ti", 0.8097, 0.9201, 0.7666], ["O", 0.9273, 0.7325, 0.8435], ["O", 0.3245, 0.4846, 0.8567], ["O", 0.6403, 0.8332, 0.7319], ["Ti", 0.4976, 0.6812, 0.704], ["Ti", 0.9471, 0.6971, 0.8839], ["Ti", 0.2442, 0.8168, 0.8143], ["O", 0.0049, 0.9967, 0.9611], ["O", 0.336, 0.1612, 0.6731], ["O", 0.6744, 0.3476, 0.9615], ["O", 0.4175, 0.0292, 0.9027]]}, "structure_after_r2scan": {"lattice_angstrom": [[9.228, 5.328, 0.0], [-9.228, 5.328, 0.0], [0.0, 0.0, 43.08]], "sites_fractional": [["Si", 0.9952, 0.4924, 0.6367], ["Si", 0.1683, 0.836, 0.6356], ["Si", 0.0006, 0.0014, 0.6359], ["Si", 0.1613, 0.3272, 0.6373], ["Si", 0.336, 0.664, 0.6368], ["Si", 0.333, 0.1659, 0.6354], ["Si", 0.5026, 0.5017, 0.6369], ["Si", 0.6654, 0.8341, 0.6366], ["Si", 0.494, 0.9991, 0.6371], ["Si", 0.662, 0.3336, 0.6373], ["Si", 0.8408, 0.6655, 0.6372], ["Si", 0.828, 0.1629, 0.634], ["C", 0.1655, 0.6637, 0.6238], ["C", 0.3324, 0.0002, 0.6203], ["C", 0.1668, 0.1663, 0.6215], ["C", 0.3317, 0.4957, 0.6227], ["C", 0.4988, 0.8336, 0.6221], ["C", 0.4986, 0.3345, 0.6218], ["C", 0.6707, 0.6682, 0.6233], ["C", 0.8316, 0.9977, 0.6213], ["C", 0.6619, 0.1661, 0.6224], ["C", 0.8317, 0.4965, 0.6219], ["C", 0.0007, 0.8342, 0.6218], ["C", 0.9978, 0.3302, 0.621], ["Si", 0.1665, 0.6659, 0.5785], ["Si", 0.3332, 0.0, 0.5773], ["Si", 0.1669, 0.1668, 0.5777], ["Si", 0.3328, 0.4985, 0.5783], ["Si", 0.4997, 0.8337, 0.5781], ["Si", 0.4997, 0.3337, 0.5778], ["Si", 0.6678, 0.6671, 0.5784], ["Si", 0.8328, 0.999, 0.5776], ["Si", 0.6652, 0.1667, 0.578], ["Si", 0.8327, 0.4989, 0.578], ["Si", 0.0, 0.8336, 0.5779], ["Si", 0.9999, 0.3331, 0.5775], ["C", 0.1667, 0.5, 0.5632], ["C", 0.3333, 0.8333, 0.5632], ["C", 0.1667, 1.0, 0.5632], ["C", 0.3333, 0.3333, 0.5632], ["C", 0.5, 0.6667, 0.5632], ["C", 0.5, 0.1667, 0.5632], ["C", 0.6667, 0.5, 0.5632], ["C", 0.8333, 0.8333, 0.5632], ["C", 0.6667, 1.0, 0.5632], ["C", 0.8333, 0.3333, 0.5632], ["C", 0.0, 0.6667, 0.5632], ["C", 0.0, 0.1667, 0.5632], ["Si", 0.1667, 0.5, 0.5192], ["Si", 0.3333, 0.8333, 0.5192], ["Si", 0.1667, 1.0, 0.5192], ["Si", 0.3333, 0.3333, 0.5192], ["Si", 0.5, 0.6667, 0.5192], ["Si", 0.5, 0.1667, 0.5192], ["Si", 0.6667, 0.5, 0.5192], ["Si", 0.8333, 0.8333, 0.5192], ["Si", 0.6667, 1.0, 0.5192], ["Si", 0.8333, 0.3333, 0.5192], ["Si", 0.0, 0.6667, 0.5192], ["Si", 0.0, 0.1667, 0.5192], ["C", 0.1667, 0.6667, 0.5046], ["C", 0.3333, 0.0, 0.5046], ["C", 0.1667, 0.1667, 0.5046], ["C", 0.3333, 0.5, 0.5046], ["C", 0.5, 0.8333, 0.5046], ["C", 0.5, 0.3333, 0.5046], ["C", 0.6667, 0.6667, 0.5046], ["C", 0.8333, 0.0, 0.5046], ["C", 0.6667, 0.1667, 0.5046], ["C", 0.8333, 0.5, 0.5046], ["C", 0.0, 0.8333, 0.5046], ["C", 0.0, 0.3333, 0.5046], ["Si", 0.1667, 0.6667, 0.4608], ["Si", 0.3333, 0.0, 0.4608], ["Si", 0.1667, 0.1667, 0.4608], ["Si", 0.3333, 0.5, 0.4608], ["Si", 0.5, 0.8333, 0.4608], ["Si", 0.5, 0.3333, 0.4608], ["Si", 0.6667, 0.6667, 0.4608], ["Si", 0.8333, 0.0, 0.4608], ["Si", 0.6667, 0.1667, 0.4608], ["Si", 0.8333, 0.5, 0.4608], ["Si", 0.0, 0.8333, 0.4608], ["Si", 0.0, 0.3333, 0.4608], ["C", 1.0, 0.5, 0.4463], ["C", 0.1667, 0.8333, 0.4463], ["C", 0.0, 0.0, 0.4463], ["C", 0.1667, 0.3333, 0.4463], ["C", 0.3333, 0.6667, 0.4463], ["C", 0.3333, 0.1667, 0.4463], ["C", 0.5, 0.5, 0.4463], ["C", 0.6667, 0.8333, 0.4463], ["C", 0.5, 1.0, 0.4463], ["C", 0.6667, 0.3333, 0.4463], ["C", 0.8333, 0.6667, 0.4463], ["C", 0.8333, 0.1667, 0.4463], ["Si", 1.0, 0.5, 0.4023], ["Si", 0.1667, 0.8333, 0.4023], ["Si", 0.0, 0.0, 0.4023], ["Si", 0.1667, 0.3333, 0.4023], ["Si", 0.3333, 0.6667, 0.4023], ["Si", 0.3333, 0.1667, 0.4023], ["Si", 0.5, 0.5, 0.4023], ["Si", 0.6667, 0.8333, 0.4023], ["Si", 0.5, 1.0, 0.4023], ["Si", 0.6667, 0.3333, 0.4023], ["Si", 0.8333, 0.6667, 0.4023], ["Si", 0.8333, 0.1667, 0.4023], ["C", 0.1667, 0.6667, 0.3877], ["C", 0.3333, 0.0, 0.3877], ["C", 0.1667, 0.1667, 0.3877], ["C", 0.3333, 0.5, 0.3877], ["C", 0.5, 0.8333, 0.3877], ["C", 0.5, 0.3333, 0.3877], ["C", 0.6667, 0.6667, 0.3877], ["C", 0.8333, 0.0, 0.3877], ["C", 0.6667, 0.1667, 0.3877], ["C", 0.8333, 0.5, 0.3877], ["C", 0.0, 0.8333, 0.3877], ["C", 0.0, 0.3333, 0.3877], ["H", 0.1667, 0.6667, 0.3629], ["H", 0.3333, 0.0, 0.3629], ["H", 0.1667, 0.1667, 0.3629], ["H", 0.3333, 0.5, 0.3629], ["H", 0.5, 0.8333, 0.3629], ["H", 0.5, 0.3333, 0.3629], ["H", 0.6667, 0.6667, 0.3629], ["H", 0.8333, 0.0, 0.3629], ["H", 0.6667, 0.1667, 0.3629], ["H", 0.8333, 0.5, 0.3629], ["H", 0.0, 0.8333, 0.3629], ["H", 0.0, 0.3333, 0.3629], ["Si", 0.9938, 0.4977, 0.9975], ["Si", 0.1655, 0.8328, 0.9997], ["Si", 0.0013, 0.9999, 0.0], ["Si", 0.1675, 0.3363, 1.0], ["Si", 0.3373, 0.668, 0.9997], ["Si", 0.338, 0.1649, 0.9989], ["Si", 0.4954, 0.4974, 0.9983], ["Si", 0.6679, 0.8369, 0.0004], ["Si", 0.506, 0.0051, 0.9999], ["Si", 0.6669, 0.3354, 0.0], ["Si", 0.8344, 0.6652, 0.0011], ["Si", 0.8389, 0.1688, 0.0005], ["C", 0.1663, 0.6649, 0.0123], ["C", 0.3349, 0.9983, 0.014], ["C", 0.1696, 0.1677, 0.0127], ["C", 0.3328, 0.5008, 0.0151], ["C", 0.501, 0.836, 0.0146], ["C", 0.4995, 0.3332, 0.0141], ["C", 0.6658, 0.6666, 0.0129], ["C", 0.8358, 0.0006, 0.0147], ["C", 0.6714, 0.1699, 0.0144], ["C", 0.8325, 0.4998, 0.0154], ["C", 1.0, 0.834, 0.0151], ["C", 0.0017, 0.3358, 0.0142], ["Si", 0.1663, 0.6657, 0.0574], ["Si", 0.3337, 0.9994, 0.0581], ["Si", 0.1675, 0.1669, 0.0578], ["Si", 0.3329, 0.4999, 0.0584], ["Si", 0.4997, 0.8338, 0.0584], ["Si", 0.4997, 0.3334, 0.058], ["Si", 0.6661, 0.6662, 0.0578], ["Si", 0.8338, 0.9998, 0.0585], ["Si", 0.6677, 0.1675, 0.0583], ["Si", 0.8331, 0.4996, 0.0586], ["Si", 0.9997, 0.8334, 0.0586], ["Si", 0.0003, 0.3343, 0.0581], ["C", 0.1667, 0.5, 0.0729], ["C", 0.3333, 0.8333, 0.0729], ["C", 0.1667, 1.0, 0.0729], ["C", 0.3333, 0.3333, 0.0729], ["C", 0.5, 0.6667, 0.0729], ["C", 0.5, 0.1667, 0.0729], ["C", 0.6667, 0.5, 0.0729], ["C", 0.8333, 0.8333, 0.0729], ["C", 0.6667, 1.0, 0.0729], ["C", 0.8333, 0.3333, 0.0729], ["C", 0.0, 0.6667, 0.0729], ["C", 0.0, 0.1667, 0.0729], ["Si", 0.1667, 0.5, 0.1169], ["Si", 0.3333, 0.8333, 0.1169], ["Si", 0.1667, 1.0, 0.1169], ["Si", 0.3333, 0.3333, 0.1169], ["Si", 0.5, 0.6667, 0.1169], ["Si", 0.5, 0.1667, 0.1169], ["Si", 0.6667, 0.5, 0.1169], ["Si", 0.8333, 0.8333, 0.1169], ["Si", 0.6667, 1.0, 0.1169], ["Si", 0.8333, 0.3333, 0.1169], ["Si", 0.0, 0.6667, 0.1169], ["Si", 0.0, 0.1667, 0.1169], ["C", 0.1667, 0.6667, 0.1315], ["C", 0.3333, 0.0, 0.1315], ["C", 0.1667, 0.1667, 0.1315], ["C", 0.3333, 0.5, 0.1315], ["C", 0.5, 0.8333, 0.1315], ["C", 0.5, 0.3333, 0.1315], ["C", 0.6667, 0.6667, 0.1315], ["C", 0.8333, 0.0, 0.1315], ["C", 0.6667, 0.1667, 0.1315], ["C", 0.8333, 0.5, 0.1315], ["C", 0.0, 0.8333, 0.1315], ["C", 0.0, 0.3333, 0.1315], ["Si", 0.1667, 0.6667, 0.1753], ["Si", 0.3333, 0.0, 0.1753], ["Si", 0.1667, 0.1667, 0.1753], ["Si", 0.3333, 0.5, 0.1753], ["Si", 0.5, 0.8333, 0.1753], ["Si", 0.5, 0.3333, 0.1753], ["Si", 0.6667, 0.6667, 0.1753], ["Si", 0.8333, 0.0, 0.1753], ["Si", 0.6667, 0.1667, 0.1753], ["Si", 0.8333, 0.5, 0.1753], ["Si", 0.0, 0.8333, 0.1753], ["Si", 0.0, 0.3333, 0.1753], ["C", 1.0, 0.5, 0.1898], ["C", 0.1667, 0.8333, 0.1898], ["C", 0.0, 0.0, 0.1898], ["C", 0.1667, 0.3333, 0.1898], ["C", 0.3333, 0.6667, 0.1898], ["C", 0.3333, 0.1667, 0.1898], ["C", 0.5, 0.5, 0.1898], ["C", 0.6667, 0.8333, 0.1898], ["C", 0.5, 1.0, 0.1898], ["C", 0.6667, 0.3333, 0.1898], ["C", 0.8333, 0.6667, 0.1898], ["C", 0.8333, 0.1667, 0.1898], ["Si", 1.0, 0.5, 0.2338], ["Si", 0.1667, 0.8333, 0.2338], ["Si", 0.0, 0.0, 0.2338], ["Si", 0.1667, 0.3333, 0.2338], ["Si", 0.3333, 0.6667, 0.2338], ["Si", 0.3333, 0.1667, 0.2338], ["Si", 0.5, 0.5, 0.2338], ["Si", 0.6667, 0.8333, 0.2338], ["Si", 0.5, 1.0, 0.2338], ["Si", 0.6667, 0.3333, 0.2338], ["Si", 0.8333, 0.6667, 0.2338], ["Si", 0.8333, 0.1667, 0.2338], ["C", 0.1667, 0.6667, 0.2484], ["C", 0.3333, 0.0, 0.2484], ["C", 0.1667, 0.1667, 0.2484], ["C", 0.3333, 0.5, 0.2484], ["C", 0.5, 0.8333, 0.2484], ["C", 0.5, 0.3333, 0.2484], ["C", 0.6667, 0.6667, 0.2484], ["C", 0.8333, 0.0, 0.2484], ["C", 0.6667, 0.1667, 0.2484], ["C", 0.8333, 0.5, 0.2484], ["C", 0.0, 0.8333, 0.2484], ["C", 0.0, 0.3333, 0.2484], ["H", 0.1667, 0.6667, 0.2733], ["H", 0.3333, 0.0, 0.2733], ["H", 0.1667, 0.1667, 0.2733], ["H", 0.3333, 0.5, 0.2733], ["H", 0.5, 0.8333, 0.2733], ["H", 0.5, 0.3333, 0.2733], ["H", 0.6667, 0.6667, 0.2733], ["H", 0.8333, 0.0, 0.2733], ["H", 0.6667, 0.1667, 0.2733], ["H", 0.8333, 0.5, 0.2733], ["H", 0.0, 0.8333, 0.2733], ["H", 0.0, 0.3333, 0.2733], ["O", 0.2096, 0.6221, 0.8375], ["O", 0.8483, 0.7535, 0.9088], ["Ti", 0.8524, 0.3568, 0.8921], ["Ti", 0.2218, 0.473, 0.8182], ["O", 0.4707, 0.2786, 0.7388], ["Ti", 0.2051, 0.5638, 0.8831], ["O", 0.5605, 0.1537, 0.796], ["Ti", 0.7756, 0.6913, 0.8149], ["O", 0.0217, 0.5551, 0.8844], ["O", 0.6021, 0.6855, 0.8311], ["O", 0.3362, 0.2207, 0.7893], ["Ti", 0.5837, 0.4168, 0.7076], ["O", 0.1912, 0.0506, 0.7234], ["O", 0.8283, 0.1618, 0.6721], ["O", 0.093, 0.0653, 0.8346], ["O", 0.9594, 0.4865, 0.9606], ["O", 0.1293, 0.3076, 0.6752], ["O", 0.7559, 0.5094, 0.7258], ["O", 0.7841, 0.335, 0.853], ["Ti", 0.4928, 0.873, 0.7505], ["O", 0.8921, 0.969, 0.7274], ["O", 0.5556, 0.8684, 0.9146], ["O", 0.0177, 0.3375, 0.9018], ["O", 0.9805, 0.4617, 0.6753], ["O", 0.3158, 0.4987, 0.912], ["Be", 0.9811, 0.3049, 0.6865], ["O", 0.7024, 0.191, 0.9129], ["Ti", 0.0825, 0.1196, 0.7099], ["Ti", 0.7385, 0.2359, 0.8157], ["Ti", 0.4884, 0.1508, 0.9338], ["O", 0.1629, 0.4852, 0.7765], ["O", 0.4846, 0.3079, 0.9115], ["O", 0.1828, 0.8559, 0.6736], ["Be", 0.2547, 0.8888, 0.8884], ["O", 0.3791, 0.2678, 0.8505], ["O", 0.0039, 0.4726, 0.7353], ["O", 0.7715, 0.0911, 0.8308], ["Ti", 0.9338, 0.5781, 0.706], ["Ti", 0.3495, 0.3585, 0.8926], ["O", 0.8704, 0.0554, 0.9114], ["O", 0.187, 0.2911, 0.7433], ["O", 0.1451, 0.8339, 0.962], ["Ti", 0.6314, 0.8772, 0.8282], ["O", 0.3591, 0.7027, 0.7311], ["Ti", 0.2667, 0.0899, 0.8302], ["Be", 0.6237, 0.4449, 0.9013], ["O", 0.9423, 0.1066, 0.7774], ["O", 0.5199, 0.5178, 0.6757], ["Ti", 0.0358, 0.2116, 0.928], ["O", 0.4731, 0.0015, 0.6749], ["Ti", 0.3626, 0.3693, 0.7602], ["Ti", 0.7157, 0.0345, 0.9322], ["Ti", 0.0048, 0.3203, 0.7573], ["O", 0.6192, 0.8921, 0.7849], ["Ti", 0.9572, 0.1074, 0.8191], ["Ti", 0.7606, 0.0125, 0.7054], ["Ti", 0.5006, 0.4699, 0.836], ["O", 0.6531, 0.4883, 0.8145], ["Ti", 0.1605, 0.6486, 0.7548], ["O", 0.3939, 0.9812, 0.7382], ["Be", 0.4605, 0.8865, 0.8897], ["O", 0.3627, 0.6653, 0.9613], ["O", 0.6583, 0.0492, 0.7315], ["O", 0.0594, 0.3046, 0.8254], ["O", 0.8045, 0.7398, 0.7727], ["O", 0.7846, 0.4838, 0.9092], ["O", 0.5305, 0.0275, 0.9616], ["O", 0.8495, 0.6591, 0.9626], ["O", 0.6596, 0.8536, 0.9624], ["O", 0.3566, 0.1495, 0.9611], ["O", 0.383, 0.4727, 0.7983], ["Be", 0.8176, 0.4873, 0.9496], ["O", 0.5657, 0.5077, 0.8766], ["O", 0.1812, 0.2048, 0.9065], ["O", 0.2663, 0.9747, 0.795], ["O", 0.6456, 0.344, 0.6753], ["O", 0.6582, 0.8405, 0.6754], ["O", 0.3609, 0.6571, 0.6742], ["O", 0.5113, 0.8888, 0.8536], ["O", 0.8569, 0.1627, 0.9624], ["O", 0.9481, 0.2184, 0.7192], ["O", 0.2492, 0.9213, 0.8506], ["O", 0.005, 0.0153, 0.6737], ["O", 0.3446, 0.7855, 0.7839], ["Ti", 0.9951, 0.8346, 0.9405], ["Ti", 0.3159, 0.0016, 0.6969], ["O", 0.0851, 0.7241, 0.7263], ["O", 0.8601, 0.3063, 0.7842], ["O", 0.0768, 0.6849, 0.7893], ["O", 0.8751, 0.6579, 0.6742], ["O", 0.8254, 0.8986, 0.8162], ["Ti", 0.4142, 0.1196, 0.7693], ["Be", 0.3319, 0.4987, 0.9491], ["Be", 0.5101, 0.7775, 0.9448], ["O", 0.1716, 0.3491, 0.9613], ["O", 0.1, 0.8323, 0.9031], ["O", 0.4675, 0.4912, 0.9614], ["O", 0.2947, 0.7485, 0.8918], ["O", 0.4808, 0.5165, 0.7307], ["Ti", 0.7936, 0.8986, 0.766], ["O", 0.9077, 0.7093, 0.8437], ["O", 0.3046, 0.4623, 0.8572], ["O", 0.6273, 0.8109, 0.7318], ["Ti", 0.4894, 0.6642, 0.7034], ["Ti", 0.9323, 0.6825, 0.8846], ["Ti", 0.2278, 0.7938, 0.814], ["O", 0.0013, 0.9933, 0.9608], ["O", 0.3365, 0.1609, 0.6736], ["O", 0.6697, 0.346, 0.9619], ["O", 0.4063, 0.0099, 0.9032]]}, "definitions": "The barrier for holes is the channel's valence edge less the insulator's, and that for electrons is the insulator's conduction edge less the channel's. By our own rule, the glass's valence edge passes over one filled level for every 20 anions, which in oxides usually puts it 0.2 to 0.7 eV under the highest, and with nitrogen can put it further. Its conduction edge passes over up to as many empty levels that are spread over fewer than ten atoms.", "run_times": ["r²SCAN and HSE06 on the channel's crystal (8 atoms): 8 s on 16 vCPUs (Intel Xeon).", "melt, quench and vibrations of the glass with PET-MAD, 6 runs (112 atoms): 3,502 to 3,728 s each on 4 vCPUs (AMD EPYC).", "r²SCAN relaxation of the glass in the DFT code, 6 runs (112 atoms): 191 to 747 s each on 16 vCPUs (AMD EPYC).", "levels of the glass in the DFT code, once with HSE06 and twice with dielectric-dependent PBE0, 6 runs (112 atoms): 295 to 376 s each on 16 vCPUs (AMD EPYC).", "melt and quench of the insulator on the channel with PET-MAD, 10 runs (278 atoms): 843 to 2,107 s each on 16 vCPUs (AMD EPYC, Intel Xeon).", "r²SCAN relaxation of the stack in the DFT code, 10 runs (374 atoms): 206 to 611 s each on 16 vCPUs (AMD EPYC, Intel Xeon)."]}